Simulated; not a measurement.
{"fragment": "Ti(N(CH3)2)Cl2", "formula": "TiC2H6NCl2", "face": "Ti₅Si₃(0001)", "about": "Part of a network of reactions for the thermal atomic layer deposition of Ti5Si3 on itself. The slab was cut from the crystal at rev-vdW-DF2's lattice (a = 7.444, c = 5.105 Å), and is 7.7 Å thick, with its lowest 53% of atoms held and Si and Ti outermost. In rev-vdW-DF2 it had the lowest surface energy of 13 endings of 3 low-index faces that aren't polar, each in its smallest cell, at chemical potentials midway between those of the film's equilibria with its two neighbouring solids. It's a magnet in rev-vdW-DF2, with up to 0.3 μB on an atom, and the learned potentials that proposed its structures take no spin. In rev-vdW-DF2's tests of this slab with Cl, CO and an adatom, a finer k-mesh than the energies' moved an energy of adsorption by up to 0.005 eV (0.2%), and more held layers by 0.08 eV (3.8%), where the percentages are of those energies' mean size. The moments lie in the slab's held underside, and the calculated crystal has none. They vary by a few μB a cell with the method and the k-mesh, at little cost in energy. r²SCAN+rVV10 would make the clean slab a stronger magnet, and 10 meV an atom lower than without spin, but that state isn't used.", "method": "Plane-wave PAW DFT. rev-vdW-DF2 made the structures and vibrations, from starts that learned potentials proposed, and r²SCAN+rVV10, optB88-vdW and RPBE are single points on those structures. optB88-vdW is close kin to rev-vdW-DF2, so their agreement shows little, and RPBE has no dispersion, so it binds large fragments too weakly. A star marks what is adsorbed. Each fragment is alone in its cell on a clean face, where a film that grows is crowded and rough. Energies are electronic, with no zero-point energy unless they say so. The slab is Ti54Si36, with its lowest 48 atoms held, in a cell of 1.44 nm² by 25 Å, with a dipole correction. Its k-mesh is 2×2 shifted for structures and 3×3 shifted for energies, which are extrapolated from a Gaussian smearing of 0.2 eV. Each energy had a search for lower electronic states. rev-vdW-DF2's also tested for a magnet, and the other methods have spin only where it found one. Free molecules and solids were relaxed in rev-vdW-DF2 too, in cells and meshes of their own, and each method has one cutoff for them and the slab. Atoms count as bonded within 1.22 times the sum of their covalent radii plus 0.1 Å, and hollows of different stacking aren't told apart. Wavenumbers are with the slab held still, so by the reduced mass the stretch of a bond to one of its atoms is too low, by up to about half where that atom is much the lighter.", "search": "The learned potential PET-MAD relaxed 112 starts, which were made by docking it at random sites. It then tried 96 changes to the lowest. Another learned potential relaxed 144 more starts. DFT relaxed 3 of the proposed structures.", "known_errors": ["Against 9 binding energies of H, O and small molecules on Ru, Rh and Ir, derived from measurements, the mean absolute error was 0.33 eV (29% of the mean size) in rev-vdW-DF2, 0.49 (43%) in r²SCAN+rVV10, 0.33 (29%) in optB88-vdW and 0.29 (25%) in RPBE. In rev-vdW-DF2, all of them were too strong. RPBE's error is mostly that of NH₃ and two alkanes, which it binds too weakly or not at all. In rev-vdW-DF2, 7 differences between them of over 0.2 eV (0.61 on average) were 25% off, and 100% had the right sign. So rev-vdW-DF2 missed our pass mark (0.2 eV and 25%, with differences under 50% off and 85% right in sign). Trends between faces are barely tested. No measured case had a halogen, a precursor or a large ligand, or was on Mo or a compound.", "In all 26 whole reactions that were checked against tabulated enthalpies (of metal halides, carbonyls and RuO₄), all four methods put the way from the gaseous precursor to the film too far uphill, by a mean 1.6 to 1.9 eV a molecule (47% to 57% of the mean size). Their spread doesn't show this error, and how it's shared among the steps is unknown.", "A random 75 early fragments were searched again, about three times as hard and from another seed. In rev-vdW-DF2 that found a state over 0.1 eV lower (3% of a mean formation energy) in 6 of them, by at most 0.8 eV. The larger ones among them had had about 50 to 65 starts on PET-MAD, where later ones have 112."], "first_starts_that_became_something_else_on_PET-MAD": {"Ti(N(CH3)2)Cl* + Cl*": 11}, "formation_energy_eV": {"reaction": "Ti(solid) + 2 CH4(g) + NH3(g) + 2 HCl(g) → Ti(N(CH3)2)Cl2* + 3.5 H2(g)", "rev-vdW-DF2": -4.54, "r²SCAN+rVV10": -4.66, "optB88-vdW": -4.74, "RPBE": -2.56, "range": "2.18 eV, 53% of their mean size (0.20 eV without RPBE)", "signs": "agree"}, "in_rev-vdW-DF2": {"bonded": "Ti to 3 Si and 4 Ti; N to 1 Ti; Cl to 1 Ti (×2)", "bonds_to_the_slab_Å": {"Ti1–Ti(s)": [2.66, 2.97, 3.16, 3.19], "Ti1–Si(s)": [2.75, 2.77, 2.91], "N6–Ti(s)": [2.15], "Cl11–Ti(s)": [2.47], "Cl12–Ti(s)": [2.46]}, "own_bonds_Å": {"Ti1–N6": 2.11, "C2–N6": 1.49, "N6–C7": 1.49, "Ti1–Cl11": 2.43, "Ti1–Cl12": 2.43}, "bader_charge_e": -0.47, "bader_charges_e": {"Ti1": 1.44, "C2": 0.28, "N6": -1.17, "C7": 0.28, "Cl11": -0.67, "Cl12": -0.67}, "work_function_eV": {"clean": 4.54, "with_it": 4.33}, "d_band_centre_of_the_bonded_atoms_when_clean_eV": 1.02, "moment_of_the_cell_μB": {"clean": 2.07, "with_it": 2.18}, "largest_move_of_a_slab_atom_Å": 0.29, "wavenumbers_cm-1": "77 81 86 99 106 121 152 175 177 181 207 216 255 278 280 285 365 486 876 993 1063 1071 1107 1186 1378 1404 1418 1429 1433 1445 2883 2890 2930 2941 2999 3017", "poses_and_their_eV_above_it_on_the_structures_mesh": [["Ti to 3 Si and 4 Ti; N to 1 Ti; Cl to 1 Ti (×2)", 0.0], ["Ti to 3 Si and 4 Ti; C to 1 Ti; H to 1 Ti; N to 1 Ti; Cl to 1 Ti (×2)", 0.02]], "structure_Å": "Ti1 0.00 0.00 1.41; C2 -2.61 0.51 2.90; H3 -3.44 1.20 3.13; H4 -3.01 -0.33 2.32; H5 -2.19 0.13 3.85; N6 -1.56 1.23 2.12; C7 -1.11 2.36 2.97; H8 -1.93 3.09 3.11; H9 -0.26 2.88 2.50; H10 -0.79 2.01 3.97; Cl11 2.08 0.77 2.41; Cl12 -0.16 -2.20 2.42; Ti(s) 0.11 -0.07 -1.24; Ti(s) -2.03 1.72 0.08; Ti(s) 2.74 0.90 0.04; Ti(s) -0.38 -2.82 0.04; Si(s) -2.04 -0.91 -0.18; Si(s) 0.45 2.22 -0.18; Si(s) 1.92 -1.51 -0.17"}, "doubts": ["Some of these results are doubtful; see the notes after them."], "notes_on_the_results": {"doubts": ["It has no spin in r²SCAN+rVV10, which would make the slab a stronger magnet. Its energy includes rev-vdW-DF2's change with spin less the clean slab's, of -0.04 eV.", "It had the program's warning on its electronic state: unconfirmed state."]}, "run_times": ["a search for a fragment's poses with the learned potential PET-MAD (102 atoms): 699 s on 16 vCPUs (Intel Xeon).", "relaxations with a learned potential, and not DFT (102 atoms): 24 s on one shared H100.", "rev-vdW-DF2 relaxation of a slab, 4 runs (90 to 102 atoms): 360 to 2,504 s each on 16 vCPUs (AMD EPYC, Intel Xeon).", "rev-vdW-DF2 single point on a slab, with a search for lower electronic states, 4 runs (90 to 102 atoms): 38 to 9,352 s each on 16 vCPUs (AMD EPYC, Intel Xeon).", "r²SCAN+rVV10 single point on a slab, with a search for lower electronic states, 2 runs (90 to 102 atoms): 232 to 334 s each on 16 vCPUs (AMD EPYC, Intel Xeon).", "optB88-vdW single point on a slab, with a search for lower electronic states (90 atoms): 889 s on 16 vCPUs (AMD EPYC).", "RPBE single point on a slab, with a search for lower electronic states (90 atoms): 1,175 s on 16 vCPUs (AMD EPYC).", "rev-vdW-DF2 single point on a slab, with a search for lower electronic states, 2 runs (102 atoms): 822 to 858 s each on 32 vCPUs (AMD EPYC).", "rev-vdW-DF2 force constants of an adsorbate by finite differences in the DFT code, 2 runs (102 atoms): 1,323 to 3,153 s each on 16 vCPUs (AMD EPYC, Intel Xeon).", "optB88-vdW single point on a slab, with a search for lower electronic states (102 atoms): 768 s on 32 vCPUs (AMD EPYC).", "RPBE single point on a slab, with a search for lower electronic states (102 atoms): 663 s on 32 vCPUs (AMD EPYC)."]}